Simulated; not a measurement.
{"formula": "Rb2PuZrSe4", "space_group": "P2/m", "property": "Bader charges", "method": {"name": "r²SCAN+rVV10, with Bader's analysis of the density", "program": "our DFT code", "known_error": "In our tests on over 100 crystals, our DFT code's and VASP's mean charges of an element differed by 0.01 e in the median, and by about 0.3 e at most, in perchlorates, where our DFT code's match a calculation with all the electrons."}, "notes": ["A Bader charge is not an oxidation state: in a salt it's usually smaller, and in an alloy it also counts how the atoms share the space.", "Our own script averages the atoms' charges, and gives any maximum of the density on a bond between two like atoms of a non-metal or metalloid to those atoms.", "Electrons between the atoms, as in an electride, count as an atom's unless the density has a maximum there.", "The values leave out spin–orbit coupling.", "The remaining notes are on the crystal's structure and ground state.", "A partly filled 5f shell has several states in r²SCAN, and a calculation can end in one that is up to 0.1 eV per atom above the lowest, with another gap and another ranking of the magnetic orders. In our tests, r²SCAN's volumes for metals with moments on plutonium ran from 6% too small to 10% too large.", "The ground state's moments on plutonium are the spins alone, without the orbital moments that spin–orbit coupling brings. The real moments on plutonium, and their order, may be quite different, and in many such metals they vanish.", "DFT can miss strong correlation in the 5f bands of plutonium, so the real states at the Fermi level may be quite different.", "r²SCAN+rVV10 can give a metal moments that are too large, or that the real one lacks, and can choose the wrong order."], "caution": "The crystal's structure or ground state is in some doubt; see the notes after the results.", "values": {"mean_charges_e": {"Rb": 0.78, "Pu": 1.63, "Zr": 1.92, "Se": -1.27}, "mean_basin_volumes_Å3": {"Rb": 27.7, "Pu": 21.9, "Zr": 15.1, "Se": 35.4}}, "structure": {"cell": {"a": 7.212, "b": 4.107, "c": 8.245, "beta": 106.59}, "sites": [["Rb", "1a", 0, 0, 0], ["Rb", "1e", 0.5, 0.5, 0], ["Pu", "1f", 0, 0.5, 0.5], ["Zr", "1g", 0.5, 0, 0.5], ["Se", "2m", 0.2516, 0, 0.6994], ["Se", "2n", 0.2852, 0.5, 0.3063]], "relaxed_in": "r²SCAN+rVV10", "starting_structure": "a calculated one from the Alexandria database"}, "ground_state": {"method": "r²SCAN+rVV10", "program": "our DFT code", "energy_above_hull_meV_per_atom": 28, "magnetic_order": "antiferromagnetic", "kind_of_order_is_decided_in_this_method": false}, "notes_on_the_results": {"notes": ["The remaining notes are on the crystal's structure and ground state.", "The magnetic order is undecided, since the lowest states are too close to rank with confidence."]}, "run_times": {"this_property": ["Our DFT code, r²SCAN+rVV10 single point with Bader charges, with its SCF unconverged (16 atoms, 180 k-points, spin-polarised): 11 min on 16 vCPUs (Intel Xeon).", "Our DFT code, r²SCAN+rVV10 single point with Bader charges (16 atoms, 180 k-points, spin-polarised): 16 min on 32 vCPUs (Intel Xeon).", "Together these used 12 vCPU-hours."]}}